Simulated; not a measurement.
{"formula": "AgMgGaSe3", "space_group": "Cm", "property": "point defect", "of": {"defect": "Li on Mg's site"}, "method": {"name": "HSE06 supercell at one k-point, with the atoms held where r²SCAN+rVV10 left them after a search in PBEsol, and corrected for its size", "program": "VASP 6.6.1, with our DFT code for the band gap and the permittivities, and pydefect 0.10.1 for the correction", "known_error": "Only two deep acceptors' levels were checked, which were 0.06 and 0.13 eV deeper than measured."}, "notes": ["Charges from +1 to −1 were calculated, in a supercell of 48 atoms whose images lie 10.1 Å apart. There, at one mean-value k-point, away from Γ, VASP relaxed eight defect structures with PBEsol, and then, with r²SCAN+rVV10, the best at each charge that the defect held. A relaxation stops, often at its first step in the second functional, once it is predicted to gain under 4 meV more in the first or 8 meV in the second, and that gain is counted. One that runs out of steps may have up to 50 meV left. The size correction (after Kumagai and Oba) uses a static permittivity of 8.3 to 9.9 by axis.", "Only the nearest neighbours are listed, so longer bonds may be left out.", "The remaining notes are on the crystal's structure and ground state.", "r²SCAN+rVV10 puts Cu's and Ag's filled d levels too high, so such a compound's gap is typically 0.6 to 1.1 eV too narrow, and can close."], "caution": "Some of these results are doubtful; see the notes after them.", "values": {"host_band_gap_eV": 1.3, "stable_charges": [0, -1], "transition_levels": [{"charges": "0/-1", "above_valence_band_eV": null, "below_conduction_band_eV": null}]}, "structure": {"cell": {"a": 13.7, "b": 4.051, "c": 6.013, "beta": 115.65}, "sites": [["Ag", "2a", 0, 0, 0], ["Mg", "2a", 0.3271, 0, 0.3167], ["Ga", "2a", 0.6588, 0, 0.6695], ["Se", "2a", 0.1665, 0, 0.4377], ["Se", "2a", 0.4977, 0, 0.7179], ["Se", "2a", 0.8182, 0, 0.0538]], "relaxed_in": "r²SCAN+rVV10", "starting_structure": "a calculated one, made by putting other elements into a structure from the Materials Project or the Crystallography Open Database and relaxing it with the learned potential PET-OMat"}, "ground_state": {"method": "r²SCAN+rVV10", "program": "our DFT code", "energy_above_hull_meV_per_atom": 37, "magnetic_order": "none"}, "notes_on_the_results": {"notes": ["VASP then ran HSE06 on two of the defect's structures and on the perfect cell, with the atoms held. Those are the states that were stable in r²SCAN or might become so, and the hybrid hasn't tested any other charge. The valence-band top is the perfect cell's highest level, moved by r²SCAN's step from its k-point to the true top, and the gap of 1.3 eV is HSE06's by our DFT code.", "A carrier that is widely spread in r²SCAN isn't shown to be localised in the hybrid. In so small a cell its exchange with itself and the size correction then make its level too deep, so that isn't settled. In our tests such acceptors came out 0.15 to 0.35 eV deeper than measured.", "As the Fermi level rises through the gap, the defect's charge goes from 0 to −1. (0/−1) isn't settled, and came out 0.00 eV above the valence-band top and 1.29 eV below the conduction-band bottom. No positive state was found to be stable in the gap.", "Counting from the valence-band top, the study from r²SCAN+rVV10's energies, in the same gap, has (0/−1) not settled.", "At a charge of −1, it has 4 Se at 2.46 to 2.52 Å, where Mg had 4 Se at 2.53 to 2.60 Å. At a charge of 0, with one unpaired electron and 51% of the atoms' spin on three Se, it has 4 Se at 2.46 to 2.53 Å, where Mg had 4 Se at 2.53 to 2.60 Å."]}, "run_times": {"this_property": ["Our DFT code, r²SCAN single point, 2 runs (6 atoms): 11 s (64 k-points) and 38 s (243 k-points) on 4 vCPUs (Intel Xeon).", "Our DFT code, r²SCAN single point with band energies, 3 runs (6 atoms): from 9 s (135 k-points, bands at 4 k-points) to 66 s (144 k-points, bands at 283 k-points) on 4 vCPUs, summing to 85 s.", "Our DFT code, HSE06 single point with band energies (6 atoms, 135 k-points, bands at 2 k-points): 62 s on 16 vCPUs (AMD EPYC).", "Our DFT code, r²SCAN DFPT Γ-point phonons, permittivity and Born charges with their ground state (6 atoms, 144 k-points, further k-points of its own for the field's response): 1.7 min on 4 vCPUs (AMD EPYC 9R45).", "pydefect, finite-size charge corrections, 15 runs: 2 to 3 s each on 4 vCPUs, summing to 39 s.", "Its runs, timed or not, include those on the perfect crystal, and the semilocal search for the defect's structures."]}}